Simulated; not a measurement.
{"formula": "Nb5Ni4P4", "space_group": "I4/m", "property": "surface energy and work function", "of": {"face": "(0 0 1)", "termination": "Nb5Ni4P4, with Nb5Ni4P4 at 1.76 Å beneath it as cut"}, "method": {"name": "r²SCAN on a slab", "program": "dft", "known_error": "In our r²SCAN tests, work functions were 0.2 eV too low on average and up to 0.7 (37 faces of 16 crystals), and five elements' mean surface energies within 21% of measurement; compounds' are untested."}, "notes": ["The slab has no spin, so any moment that Ni would take up at the face is left out.", "The surface stress is rough: in our test on one face of a metal, it went from 0.8 to 1.9 N/m with the mesh and the thickness.", "The cut breaks 22.3 Nb–Nb (2.92 to 3.51 Å), 16.2 Nb–P (2.58 to 2.63 Å), 8.1 Nb–Ni (2.82 Å), 8.1 Ni–Ni (2.62 Å) and 8.1 Ni–P (2.20 Å) bonds per nm², for the two new faces together.", "The slab is bare and stoichiometric. A learned potential (PET-OMat) chose its cut and starting positions, from which r²SCAN relaxed it. A reconstruction may have been missed, and no other thickness was tried."], "structure": {"cell": {"a": 9.93, "c": 3.511}, "sites": [["Nb", "2a", 0, 0, 0], ["Nb", "8h", 0.3054, 0.3689, 0], ["Ni", "8h", 0.1097, 0.5845, 0], ["P", "8h", 0.0551, 0.2607, 0]], "relaxed_in": "r²SCAN", "starting_structure": "a calculated one from the Materials Project", "slab": {"atoms": 78, "thickness_A": 10.5, "surface_cell": {"a": 9.93, "b": 9.93, "gamma": 90.0}}}, "values": {"surface_energy_J_per_m2": 2.53, "work_function_eV": 4.25, "tensile_surface_stress_averaged_over_directions_N_per_m": 2.6, "outer_atoms_move_out_from_slab_middle_A": {"Nb": -0.17, "Ni": -0.12, "P": 0.12}}, "ground_state": {"method": "r²SCAN", "program": "dft", "energy_above_hull_meV_per_atom": 0, "magnetic_order": "none"}, "run_times": {"this_property": ["The learned potential PET-OMat, first guess at the structure, which DFT may not use (13 atoms): 8 s on 4 vCPUs (AMD EPYC).", "The learned potential PET-OMat, screening and relaxations of candidate slabs, 4 runs (at most 112 atoms): from 26 s (1 face) to 3.7 min (15 faces) on 16 vCPUs, summing to 6.2 min.", "r²SCAN relaxation in a fixed cell, 2 runs (cell with vacuum): 50 s (26 atoms, 55 k-points, 5 steps) and 73 s (78 atoms, 16 k-points, 6 steps) on 16 vCPUs (AMD EPYC).", "r²SCAN single point, 2 runs (cell with vacuum): 52 s (26 atoms, 128 k-points) and 93 s (78 atoms, 36 k-points) on 16 vCPUs (AMD EPYC).", "r²SCAN single point, 3 runs: from 96 s (13 atoms, 1,344 k-points) to 3.4 min (13 atoms, 1,280 k-points) on 4 vCPUs, summing to 7.0 min.", "r²SCAN single point (13 atoms, 1,332 k-points): 93 s on 16 vCPUs (AMD EPYC).", "r²SCAN relaxation in a fixed cell (39 atoms, 44 k-points, cell with vacuum, 5 steps): 66 s on 16 vCPUs (AMD EPYC).", "Together these used 4.0 vCPU-hours.", "These runs were for 3 cuts of its faces together."]}}